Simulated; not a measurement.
{"material": "amorphous Si₀.₉Hf₀.₁O₂ on 4H-SiC", "family": "amorphous insulators on GaN and silicon carbide", "design": {"channel": "4H-SiC", "host": "Si", "guest": "Hf", "share": 0.1, "nitrogen": 0}, "what": "one periodic stack of amorphous Si₀.₉Hf₀.₁O₂ and 4H-SiC(0001), with two interfaces", "formula": "Hf4C120H24O84Si152", "method": "Quenched from the melt with the learned potential PET-MAD, and partly relaxed in r²SCAN with the channel's inner planes held. The barriers use this stack's line-up, HSE06 edges for the channel, and dielectric-dependent PBE0 edges for the vibrating glass. The channel is two mirrored halves, whose backs are capped with hydrogen and face each other across a gap.", "check_against_measurements": {"summary": "Barriers for holes were compared with 18 photoemission values from three groups, mostly of simple oxides on GaN. A change of insulator within one group's values was 0.63 eV off, against 1.03 eV for predicting no change, but among the metal oxides alone it was hardly better than predicting no change. Barriers for electrons failed the same check (1.6 eV off, no better than no change), and oxynitrides, the interface's own dipole and the other properties are unchecked.", "properties": {"barrier for holes": {"bar": "missed, with an error in a change of 0.63 eV, where 0.5 was allowed and predicting no change gives 1.03", "least_change_taken_as_resolved": "0.65 eV"}}, "failed": {"barrier for electrons": "an error in a change of 1.63 eV, against a bar of 0.50 and 1.60 for predicting no change"}}, "known_limit": "Against 12 measured cases on GaN and SiC, ten of this method's conduction edges were within about 0.8 eV, as often high as low. MgO's was about 3 eV too low, and that of an oxide of Al and Ti 1.5 eV too high. So a change in the barrier for electrons between insulators was no better than predicting none.", "caveats": ["By our own rule, a cell is partly crystallised if its cations' strongest Bragg peak is over half a perfect crystal's. Glassy ones have 0.15 to 0.4 of it, and some lie between.", "The hybrid's gaps of these glasses can miss those of real films by about 2 eV either way. Silica's is 9.9 eV against a measured 8.9 (Afanas'ev and Stesmans, 2000), and MgO's barriers on GaN are 2.3 eV for holes and 0.1 for electrons, against a measured 1.2 and 2.8 (Supardan and colleagues, 2019)."], "against_photoemission": "This very pair wasn't compared. In the check's SiO₂ on 4H-SiC, the insulator's conduction edge over the channel's valence edge is 0.13 eV above one group's measured value, and the barrier for holes is 0.88 eV above one group's measured value. This design may miss by another amount.", "quench_ps": 13.8, "partly_crystallised": false, "strongest_bragg_peak_of_the_cations": 0.212, "barriers_ev": {"electrons": 3.06, "holes": 2.935}, "r2scan_gap_at_one_k_point_ev": 2.172, "largest_force_left_ev_angstrom": 0.088, "structure_from_learned_potential": {"lattice_angstrom": [[9.228, 5.328, 0.0], [-9.228, 5.328, 0.0], [0.0, 0.0, 46.736]], "sites_fractional": [["Si", 0.9952, 0.5021, 0.5846], ["Si", 0.1754, 0.8389, 0.5841], ["Si", 0.0015, 0.999, 0.5852], ["Si", 0.1731, 0.3387, 0.5824], ["Si", 0.3262, 0.6648, 0.5836], ["Si", 0.3274, 0.17, 0.5873], ["Si", 0.4943, 0.5077, 0.5874], ["Si", 0.6606, 0.838, 0.5905], ["Si", 0.507, 0.0085, 0.5882], ["Si", 0.663, 0.3373, 0.5894], ["Si", 0.8412, 0.6721, 0.5872], ["Si", 0.8475, 0.1788, 0.5897], ["C", 0.1633, 0.6677, 0.5712], ["C", 0.3407, 0.0095, 0.5733], ["C", 0.1643, 0.1667, 0.5712], ["C", 0.3353, 0.5068, 0.57], ["C", 0.497, 0.836, 0.5741], ["C", 0.497, 0.3377, 0.5751], ["C", 0.6699, 0.6738, 0.5762], ["C", 0.8316, 0.0024, 0.5757], ["C", 0.6742, 0.1745, 0.5755], ["C", 0.8275, 0.5006, 0.5729], ["C", 0.0045, 0.835, 0.572], ["C", 0.0037, 0.3393, 0.5724], ["Si", 0.1658, 0.6664, 0.5314], ["Si", 0.3353, 0.0024, 0.5327], ["Si", 0.1664, 0.1661, 0.5317], ["Si", 0.334, 0.5013, 0.531], ["Si", 0.5, 0.834, 0.533], ["Si", 0.4996, 0.3341, 0.5335], ["Si", 0.6674, 0.6685, 0.5338], ["Si", 0.8322, 0.0003, 0.5337], ["Si", 0.6684, 0.1685, 0.5338], ["Si", 0.8312, 0.4995, 0.5326], ["Si", 0.0005, 0.8332, 0.5321], ["Si", 0.9997, 0.3337, 0.5322], ["C", 0.1667, 0.5, 0.5191], ["C", 0.3333, 0.8333, 0.5191], ["C", 0.1667, 1.0, 0.5191], ["C", 0.3333, 0.3333, 0.5191], ["C", 0.5, 0.6667, 0.5191], ["C", 0.5, 0.1667, 0.5191], ["C", 0.6667, 0.5, 0.5191], ["C", 0.8333, 0.8333, 0.5191], ["C", 0.6667, 1.0, 0.5191], ["C", 0.8333, 0.3333, 0.5191], ["C", 0.0, 0.6667, 0.5191], ["C", 0.0, 0.1667, 0.5191], ["Si", 0.1667, 0.5, 0.4786], ["Si", 0.3333, 0.8333, 0.4786], ["Si", 0.1667, 1.0, 0.4786], ["Si", 0.3333, 0.3333, 0.4786], ["Si", 0.5, 0.6667, 0.4786], ["Si", 0.5, 0.1667, 0.4786], ["Si", 0.6667, 0.5, 0.4786], ["Si", 0.8333, 0.8333, 0.4786], ["Si", 0.6667, 1.0, 0.4786], ["Si", 0.8333, 0.3333, 0.4786], ["Si", 0.0, 0.6667, 0.4786], ["Si", 0.0, 0.1667, 0.4786], ["C", 0.1667, 0.6667, 0.4651], ["C", 0.3333, 0.0, 0.4651], ["C", 0.1667, 0.1667, 0.4651], ["C", 0.3333, 0.5, 0.4651], ["C", 0.5, 0.8333, 0.4651], ["C", 0.5, 0.3333, 0.4651], ["C", 0.6667, 0.6667, 0.4651], ["C", 0.8333, 0.0, 0.4651], ["C", 0.6667, 0.1667, 0.4651], ["C", 0.8333, 0.5, 0.4651], ["C", 0.0, 0.8333, 0.4651], ["C", 0.0, 0.3333, 0.4651], ["Si", 0.1667, 0.6667, 0.4247], ["Si", 0.3333, 0.0, 0.4247], ["Si", 0.1667, 0.1667, 0.4247], ["Si", 0.3333, 0.5, 0.4247], ["Si", 0.5, 0.8333, 0.4247], ["Si", 0.5, 0.3333, 0.4247], ["Si", 0.6667, 0.6667, 0.4247], ["Si", 0.8333, 0.0, 0.4247], ["Si", 0.6667, 0.1667, 0.4247], ["Si", 0.8333, 0.5, 0.4247], ["Si", 0.0, 0.8333, 0.4247], ["Si", 0.0, 0.3333, 0.4247], ["C", 1.0, 0.5, 0.4114], ["C", 0.1667, 0.8333, 0.4114], ["C", 0.0, 0.0, 0.4114], ["C", 0.1667, 0.3333, 0.4114], ["C", 0.3333, 0.6667, 0.4114], ["C", 0.3333, 0.1667, 0.4114], ["C", 0.5, 0.5, 0.4114], ["C", 0.6667, 0.8333, 0.4114], ["C", 0.5, 1.0, 0.4114], ["C", 0.6667, 0.3333, 0.4114], ["C", 0.8333, 0.6667, 0.4114], ["C", 0.8333, 0.1667, 0.4114], ["Si", 1.0, 0.5, 0.3709], ["Si", 0.1667, 0.8333, 0.3709], ["Si", 0.0, 0.0, 0.3709], ["Si", 0.1667, 0.3333, 0.3709], ["Si", 0.3333, 0.6667, 0.3709], ["Si", 0.3333, 0.1667, 0.3709], ["Si", 0.5, 0.5, 0.3709], ["Si", 0.6667, 0.8333, 0.3709], ["Si", 0.5, 1.0, 0.3709], ["Si", 0.6667, 0.3333, 0.3709], ["Si", 0.8333, 0.6667, 0.3709], ["Si", 0.8333, 0.1667, 0.3709], ["C", 0.1667, 0.6667, 0.3574], ["C", 0.3333, 0.0, 0.3574], ["C", 0.1667, 0.1667, 0.3574], ["C", 0.3333, 0.5, 0.3574], ["C", 0.5, 0.8333, 0.3574], ["C", 0.5, 0.3333, 0.3574], ["C", 0.6667, 0.6667, 0.3574], ["C", 0.8333, 0.0, 0.3574], ["C", 0.6667, 0.1667, 0.3574], ["C", 0.8333, 0.5, 0.3574], ["C", 0.0, 0.8333, 0.3574], ["C", 0.0, 0.3333, 0.3574], ["H", 0.1667, 0.6667, 0.3345], ["H", 0.3333, 0.0, 0.3345], ["H", 0.1667, 0.1667, 0.3345], ["H", 0.3333, 0.5, 0.3345], ["H", 0.5, 0.8333, 0.3345], ["H", 0.5, 0.3333, 0.3345], ["H", 0.6667, 0.6667, 0.3345], ["H", 0.8333, 0.0, 0.3345], ["H", 0.6667, 0.1667, 0.3345], ["H", 0.8333, 0.5, 0.3345], ["H", 0.0, 0.8333, 0.3345], ["H", 0.0, 0.3333, 0.3345], ["Si", 0.003, 0.502, 0.0002], ["Si", 0.1616, 0.8313, 0.0006], ["Si", 0.0028, 0.001, 0.0007], ["Si", 0.1704, 0.3448, 0.9987], ["Si", 0.3398, 0.6776, 0.9995], ["Si", 0.3352, 0.1655, 0.999], ["Si", 0.4984, 0.5028, 0.0022], ["Si", 0.6718, 0.8384, 0.0014], ["Si", 0.5029, 0.0053, 0.9996], ["Si", 0.6695, 0.341, 0.9997], ["Si", 0.8355, 0.6727, 0.0018], ["Si", 0.8391, 0.1657, 0.9997], ["C", 0.1683, 0.6688, 0.0133], ["C", 0.3323, 0.9989, 0.013], ["C", 0.1702, 0.1735, 0.0111], ["C", 0.3336, 0.5066, 0.0137], ["C", 0.5053, 0.841, 0.0136], ["C", 0.4995, 0.3337, 0.0133], ["C", 0.6679, 0.6684, 0.0146], ["C", 0.8383, 0.003, 0.0143], ["C", 0.6719, 0.172, 0.0119], ["C", 0.8371, 0.5052, 0.013], ["C", 0.0008, 0.836, 0.0152], ["C", 0.0013, 0.3349, 0.0132], ["Si", 0.1671, 0.6671, 0.0538], ["Si", 0.333, 0.9995, 0.0537], ["Si", 0.1675, 0.1684, 0.0531], ["Si", 0.3327, 0.501, 0.054], ["Si", 0.5006, 0.8347, 0.0539], ["Si", 0.4996, 0.3327, 0.0538], ["Si", 0.667, 0.667, 0.0545], ["Si", 0.8343, 0.0006, 0.0543], ["Si", 0.6677, 0.1675, 0.0534], ["Si", 0.8341, 0.5008, 0.0539], ["Si", 0.0, 0.8337, 0.0548], ["Si", 0.0003, 0.3334, 0.0538], ["C", 0.1667, 0.5, 0.0672], ["C", 0.3333, 0.8333, 0.0672], ["C", 0.1667, 1.0, 0.0672], ["C", 0.3333, 0.3333, 0.0672], ["C", 0.5, 0.6667, 0.0672], ["C", 0.5, 0.1667, 0.0672], ["C", 0.6667, 0.5, 0.0672], ["C", 0.8333, 0.8333, 0.0672], ["C", 0.6667, 1.0, 0.0672], ["C", 0.8333, 0.3333, 0.0672], ["C", 0.0, 0.6667, 0.0672], ["C", 0.0, 0.1667, 0.0672], ["Si", 0.1667, 0.5, 0.1077], ["Si", 0.3333, 0.8333, 0.1077], ["Si", 0.1667, 1.0, 0.1077], ["Si", 0.3333, 0.3333, 0.1077], ["Si", 0.5, 0.6667, 0.1077], ["Si", 0.5, 0.1667, 0.1077], ["Si", 0.6667, 0.5, 0.1077], ["Si", 0.8333, 0.8333, 0.1077], ["Si", 0.6667, 1.0, 0.1077], ["Si", 0.8333, 0.3333, 0.1077], ["Si", 0.0, 0.6667, 0.1077], ["Si", 0.0, 0.1667, 0.1077], ["C", 0.1667, 0.6667, 0.1212], ["C", 0.3333, 0.0, 0.1212], ["C", 0.1667, 0.1667, 0.1212], ["C", 0.3333, 0.5, 0.1212], ["C", 0.5, 0.8333, 0.1212], ["C", 0.5, 0.3333, 0.1212], ["C", 0.6667, 0.6667, 0.1212], ["C", 0.8333, 0.0, 0.1212], ["C", 0.6667, 0.1667, 0.1212], ["C", 0.8333, 0.5, 0.1212], ["C", 0.0, 0.8333, 0.1212], ["C", 0.0, 0.3333, 0.1212], ["Si", 0.1667, 0.6667, 0.1616], ["Si", 0.3333, 0.0, 0.1616], ["Si", 0.1667, 0.1667, 0.1616], ["Si", 0.3333, 0.5, 0.1616], ["Si", 0.5, 0.8333, 0.1616], ["Si", 0.5, 0.3333, 0.1616], ["Si", 0.6667, 0.6667, 0.1616], ["Si", 0.8333, 0.0, 0.1616], ["Si", 0.6667, 0.1667, 0.1616], ["Si", 0.8333, 0.5, 0.1616], ["Si", 0.0, 0.8333, 0.1616], ["Si", 0.0, 0.3333, 0.1616], ["C", 1.0, 0.5, 0.175], ["C", 0.1667, 0.8333, 0.175], ["C", 0.0, 0.0, 0.175], ["C", 0.1667, 0.3333, 0.175], ["C", 0.3333, 0.6667, 0.175], ["C", 0.3333, 0.1667, 0.175], ["C", 0.5, 0.5, 0.175], ["C", 0.6667, 0.8333, 0.175], ["C", 0.5, 1.0, 0.175], ["C", 0.6667, 0.3333, 0.175], ["C", 0.8333, 0.6667, 0.175], ["C", 0.8333, 0.1667, 0.175], ["Si", 1.0, 0.5, 0.2155], ["Si", 0.1667, 0.8333, 0.2155], ["Si", 0.0, 0.0, 0.2155], ["Si", 0.1667, 0.3333, 0.2155], ["Si", 0.3333, 0.6667, 0.2155], ["Si", 0.3333, 0.1667, 0.2155], ["Si", 0.5, 0.5, 0.2155], ["Si", 0.6667, 0.8333, 0.2155], ["Si", 0.5, 1.0, 0.2155], ["Si", 0.6667, 0.3333, 0.2155], ["Si", 0.8333, 0.6667, 0.2155], ["Si", 0.8333, 0.1667, 0.2155], ["C", 0.1667, 0.6667, 0.229], ["C", 0.3333, 0.0, 0.229], ["C", 0.1667, 0.1667, 0.229], ["C", 0.3333, 0.5, 0.229], ["C", 0.5, 0.8333, 0.229], ["C", 0.5, 0.3333, 0.229], ["C", 0.6667, 0.6667, 0.229], ["C", 0.8333, 0.0, 0.229], ["C", 0.6667, 0.1667, 0.229], ["C", 0.8333, 0.5, 0.229], ["C", 0.0, 0.8333, 0.229], ["C", 0.0, 0.3333, 0.229], ["H", 0.1667, 0.6667, 0.2519], ["H", 0.3333, 0.0, 0.2519], ["H", 0.1667, 0.1667, 0.2519], ["H", 0.3333, 0.5, 0.2519], ["H", 0.5, 0.8333, 0.2519], ["H", 0.5, 0.3333, 0.2519], ["H", 0.6667, 0.6667, 0.2519], ["H", 0.8333, 0.0, 0.2519], ["H", 0.6667, 0.1667, 0.2519], ["H", 0.8333, 0.5, 0.2519], ["H", 0.0, 0.8333, 0.2519], ["H", 0.0, 0.3333, 0.2519], ["O", 0.2104, 0.8375, 0.6181], ["Si", 0.6364, 0.9649, 0.7121], ["O", 0.971, 0.8254, 0.9167], ["O", 0.069, 0.249, 0.8143], ["O", 0.1409, 0.4439, 0.654], ["O", 0.4452, 0.8323, 0.8841], ["O", 0.8491, 0.7177, 0.8605], ["O", 0.8894, 0.2074, 0.624], ["O", 0.5286, 0.3976, 0.6688], ["O", 0.8107, 0.4107, 0.9175], ["O", 0.6347, 0.9638, 0.6767], ["O", 0.6645, 0.407, 0.866], ["O", 0.5265, 0.4014, 0.7809], ["Si", 0.4196, 0.0824, 0.943], ["O", 0.0833, 0.0801, 0.8544], ["Si", 0.7501, 0.5612, 0.8472], ["O", 0.0324, 0.2032, 0.7588], ["O", 0.5289, 0.0155, 0.6233], ["Si", 0.4979, 0.5115, 0.6871], ["O", 0.3857, 0.8165, 0.6592], ["O", 0.1895, 0.5793, 0.9199], ["Si", 0.1054, 0.4564, 0.9435], ["O", 0.6385, 0.5078, 0.9206], ["O", 0.6537, 0.3373, 0.6246], ["Si", 0.0069, 0.2787, 0.6517], ["Si", 0.4269, 0.8765, 0.7628], ["Si", 0.6572, 0.3708, 0.6594], ["O", 0.2971, 0.434, 0.7723], ["O", 0.8765, 0.6794, 0.6217], ["O", 0.6524, 0.18, 0.8326], ["O", 0.709, 0.8733, 0.723], ["Si", 0.9805, 0.2582, 0.7852], ["Si", 0.4124, 0.2298, 0.7855], ["O", 0.17, 0.9406, 0.72], ["Hf", 0.209, 0.3405, 0.7338], ["O", 0.8056, 0.6425, 0.7863], ["O", 0.0797, 0.1781, 0.6561], ["Si", 0.9264, 0.7197, 0.7602], ["O", 0.5334, 0.1798, 0.7866], ["Si", 0.9406, 0.5984, 0.6418], ["O", 0.3412, 0.147, 0.964], ["Si", 0.3913, 0.596, 0.7826], ["O", 0.8581, 0.1508, 0.9648], ["Si", 0.4352, 0.525, 0.841], ["O", 0.3473, 0.7053, 0.7691], ["O", 0.9101, 0.2672, 0.679], ["O", 0.3477, 0.7006, 0.9653], ["Si", 0.5617, 0.7793, 0.8835], ["O", 0.5673, 0.662, 0.7778], ["Si", 0.0077, 0.4844, 0.745], ["O", 0.8227, 0.7091, 0.7343], ["Si", 0.8467, 0.3011, 0.9018], ["O", 0.4616, 0.5252, 0.6204], ["O", 0.0057, 0.979, 0.9659], ["Si", 0.3023, 0.4917, 0.638], ["O", 0.0102, 0.4961, 0.965], ["O", 0.8647, 0.323, 0.8683], ["O", 0.8047, 0.1698, 0.7921], ["O", 0.4871, 0.9073, 0.7302], ["Hf", 0.3591, 0.7762, 0.9243], ["O", 0.0145, 0.6375, 0.7528], ["O", 0.3843, 0.5997, 0.8179], ["O", 0.0175, 0.9859, 0.6193], ["Si", 0.1008, 0.0082, 0.6979], ["Si", 0.6563, 0.3757, 0.9309], ["O", 0.2049, 0.3487, 0.616], ["Si", 0.2026, 0.9765, 0.7534], ["O", 0.0922, 0.681, 0.6599], ["O", 0.928, 0.8953, 0.693], ["O", 0.8647, 0.4038, 0.7239], ["O", 0.5016, 0.6208, 0.869], ["O", 0.9922, 0.3176, 0.9213], ["Si", 0.552, 0.9114, 0.6464], ["O", 0.2981, 0.1538, 0.759], ["O", 0.4957, 0.5131, 0.9677], ["Si", 0.797, 0.2721, 0.701], ["O", 0.8277, 0.4865, 0.828], ["Si", 0.7482, 0.336, 0.8471], ["O", 0.8178, 0.5107, 0.6649], ["O", 0.7332, 0.1313, 0.7213], ["O", 0.5268, 0.2153, 0.9223], ["O", 0.3072, 0.3643, 0.8485], ["Si", 0.1483, 0.0902, 0.6409], ["Hf", 0.6381, 0.6615, 0.9436], ["O", 0.6331, 0.8464, 0.6256], ["O", 0.2993, 0.16, 0.622], ["O", 0.1401, 0.1632, 0.7098], ["Si", 0.2387, 0.7424, 0.6414], ["O", 0.9443, 0.0502, 0.9148], ["Si", 0.7795, 0.7839, 0.7091], ["O", 0.3037, 0.9193, 0.7665], ["O", 0.3918, 0.5464, 0.6679], ["O", 0.2999, 0.1889, 0.8126], ["O", 0.1756, 0.0104, 0.6672], ["O", 0.6068, 0.5527, 0.8269], ["Si", 0.997, 0.8365, 0.9504], ["O", 0.6566, 0.6581, 0.6896], ["O", 0.1702, 0.3745, 0.9634], ["O", 0.1355, 0.4781, 0.7277], ["Si", 0.1819, 0.2139, 0.8315], ["O", 0.4149, 0.4469, 0.7166], ["O", 0.3206, 0.9406, 0.9243], ["Si", 0.8803, 0.1328, 0.9313], ["O", 0.548, 0.9539, 0.7884], ["O", 0.0448, 0.8856, 0.7695], ["Hf", 0.9331, 0.9213, 0.8804], ["O", 0.503, 0.0215, 0.9644], ["O", 0.54, 0.7355, 0.9185], ["Si", 0.6384, 0.1218, 0.7989], ["O", 0.6835, 0.8385, 0.9672], ["O", 0.9802, 0.5055, 0.6192], ["O", 0.9998, 0.4172, 0.7772], ["O", 0.7306, 0.8829, 0.8766], ["O", 0.2915, 0.6389, 0.62], ["O", 0.6612, 0.256, 0.6815], ["O", 0.6727, 0.3624, 0.9654], ["Si", 0.6334, 0.5661, 0.7891], ["O", 0.7498, 0.1343, 0.913], ["O", 0.8426, 0.6957, 0.9653], ["O", 0.1255, 0.817, 0.9656]]}, "structure_after_r2scan": {"lattice_angstrom": [[9.228, 5.328, 0.0], [-9.228, 5.328, 0.0], [0.0, 0.0, 46.736]], "sites_fractional": [["Si", 0.9931, 0.4982, 0.5845], ["Si", 0.1734, 0.8344, 0.5843], ["Si", 0.9996, 0.9957, 0.5853], ["Si", 0.1707, 0.3339, 0.5824], ["Si", 0.324, 0.66, 0.5836], ["Si", 0.3254, 0.165, 0.5873], ["Si", 0.4922, 0.5034, 0.5874], ["Si", 0.6587, 0.8326, 0.5898], ["Si", 0.5055, 0.0032, 0.5883], ["Si", 0.6612, 0.332, 0.5887], ["Si", 0.8387, 0.6677, 0.5872], ["Si", 0.846, 0.1738, 0.5896], ["C", 0.1616, 0.6638, 0.5712], ["C", 0.3391, 0.0052, 0.5735], ["C", 0.1627, 0.1629, 0.5712], ["C", 0.333, 0.5024, 0.57], ["C", 0.4949, 0.8315, 0.574], ["C", 0.4952, 0.3338, 0.5752], ["C", 0.668, 0.6693, 0.576], ["C", 0.83, 0.9985, 0.5755], ["C", 0.6724, 0.1698, 0.5755], ["C", 0.8258, 0.497, 0.5727], ["C", 0.0027, 0.8317, 0.5723], ["C", 0.002, 0.3357, 0.5725], ["Si", 0.1655, 0.6658, 0.5316], ["Si", 0.3352, 0.0017, 0.5329], ["Si", 0.1661, 0.1655, 0.5318], ["Si", 0.3336, 0.5007, 0.5312], ["Si", 0.4993, 0.8331, 0.533], ["Si", 0.4991, 0.3334, 0.5336], ["Si", 0.6671, 0.6674, 0.5338], ["Si", 0.832, 0.9996, 0.5337], ["Si", 0.6682, 0.1675, 0.5338], ["Si", 0.831, 0.499, 0.5326], ["Si", 0.0004, 0.8327, 0.5323], ["Si", 0.9995, 0.3333, 0.5323], ["C", 0.1667, 0.5, 0.5191], ["C", 0.3333, 0.8333, 0.5191], ["C", 0.1667, 1.0, 0.5191], ["C", 0.3333, 0.3333, 0.5191], ["C", 0.5, 0.6667, 0.5191], ["C", 0.5, 0.1667, 0.5191], ["C", 0.6667, 0.5, 0.5191], ["C", 0.8333, 0.8333, 0.5191], ["C", 0.6667, 1.0, 0.5191], ["C", 0.8333, 0.3333, 0.5191], ["C", 0.0, 0.6667, 0.5191], ["C", 0.0, 0.1667, 0.5191], ["Si", 0.1667, 0.5, 0.4786], ["Si", 0.3333, 0.8333, 0.4786], ["Si", 0.1667, 1.0, 0.4786], ["Si", 0.3333, 0.3333, 0.4786], ["Si", 0.5, 0.6667, 0.4786], ["Si", 0.5, 0.1667, 0.4786], ["Si", 0.6667, 0.5, 0.4786], ["Si", 0.8333, 0.8333, 0.4786], ["Si", 0.6667, 1.0, 0.4786], ["Si", 0.8333, 0.3333, 0.4786], ["Si", 0.0, 0.6667, 0.4786], ["Si", 0.0, 0.1667, 0.4786], ["C", 0.1667, 0.6667, 0.4651], ["C", 0.3333, 0.0, 0.4651], ["C", 0.1667, 0.1667, 0.4651], ["C", 0.3333, 0.5, 0.4651], ["C", 0.5, 0.8333, 0.4651], ["C", 0.5, 0.3333, 0.4651], ["C", 0.6667, 0.6667, 0.4651], ["C", 0.8333, 0.0, 0.4651], ["C", 0.6667, 0.1667, 0.4651], ["C", 0.8333, 0.5, 0.4651], ["C", 0.0, 0.8333, 0.4651], ["C", 0.0, 0.3333, 0.4651], ["Si", 0.1667, 0.6667, 0.4247], ["Si", 0.3333, 0.0, 0.4247], ["Si", 0.1667, 0.1667, 0.4247], ["Si", 0.3333, 0.5, 0.4247], ["Si", 0.5, 0.8333, 0.4247], ["Si", 0.5, 0.3333, 0.4247], ["Si", 0.6667, 0.6667, 0.4247], ["Si", 0.8333, 0.0, 0.4247], ["Si", 0.6667, 0.1667, 0.4247], ["Si", 0.8333, 0.5, 0.4247], ["Si", 0.0, 0.8333, 0.4247], ["Si", 0.0, 0.3333, 0.4247], ["C", 1.0, 0.5, 0.4114], ["C", 0.1667, 0.8333, 0.4114], ["C", 0.0, 0.0, 0.4114], ["C", 0.1667, 0.3333, 0.4114], ["C", 0.3333, 0.6667, 0.4114], ["C", 0.3333, 0.1667, 0.4114], ["C", 0.5, 0.5, 0.4114], ["C", 0.6667, 0.8333, 0.4114], ["C", 0.5, 1.0, 0.4114], ["C", 0.6667, 0.3333, 0.4114], ["C", 0.8333, 0.6667, 0.4114], ["C", 0.8333, 0.1667, 0.4114], ["Si", 1.0, 0.5, 0.3709], ["Si", 0.1667, 0.8333, 0.3709], ["Si", 0.0, 0.0, 0.3709], ["Si", 0.1667, 0.3333, 0.3709], ["Si", 0.3333, 0.6667, 0.3709], ["Si", 0.3333, 0.1667, 0.3709], ["Si", 0.5, 0.5, 0.3709], ["Si", 0.6667, 0.8333, 0.3709], ["Si", 0.5, 1.0, 0.3709], ["Si", 0.6667, 0.3333, 0.3709], ["Si", 0.8333, 0.6667, 0.3709], ["Si", 0.8333, 0.1667, 0.3709], ["C", 0.1667, 0.6667, 0.3574], ["C", 0.3333, 0.0, 0.3574], ["C", 0.1667, 0.1667, 0.3574], ["C", 0.3333, 0.5, 0.3574], ["C", 0.5, 0.8333, 0.3574], ["C", 0.5, 0.3333, 0.3574], ["C", 0.6667, 0.6667, 0.3574], ["C", 0.8333, 0.0, 0.3574], ["C", 0.6667, 0.1667, 0.3574], ["C", 0.8333, 0.5, 0.3574], ["C", 0.0, 0.8333, 0.3574], ["C", 0.0, 0.3333, 0.3574], ["H", 0.1667, 0.6667, 0.3345], ["H", 0.3333, 0.0, 0.3345], ["H", 0.1667, 0.1667, 0.3345], ["H", 0.3333, 0.5, 0.3345], ["H", 0.5, 0.8333, 0.3345], ["H", 0.5, 0.3333, 0.3345], ["H", 0.6667, 0.6667, 0.3345], ["H", 0.8333, 0.0, 0.3345], ["H", 0.6667, 0.1667, 0.3345], ["H", 0.8333, 0.5, 0.3345], ["H", 0.0, 0.8333, 0.3345], ["H", 0.0, 0.3333, 0.3345], ["Si", 0.0007, 0.4965, 0.9998], ["Si", 0.1608, 0.8276, 0.0005], ["Si", 0.0013, 0.9969, 0.0003], ["Si", 0.168, 0.3391, 0.9987], ["Si", 0.3381, 0.6736, 0.9989], ["Si", 0.3337, 0.1609, 0.9986], ["Si", 0.4964, 0.4979, 0.0018], ["Si", 0.6697, 0.8345, 0.0007], ["Si", 0.5021, 0.0027, 0.9998], ["Si", 0.6685, 0.3371, 0.9995], ["Si", 0.834, 0.6686, 0.0019], ["Si", 0.8369, 0.161, 0.0], ["C", 0.1667, 0.6646, 0.0128], ["C", 0.3312, 0.9955, 0.0131], ["C", 0.169, 0.1692, 0.0109], ["C", 0.3322, 0.5027, 0.0133], ["C", 0.5037, 0.8374, 0.0132], ["C", 0.4984, 0.3299, 0.013], ["C", 0.666, 0.6648, 0.0142], ["C", 0.8365, 0.9982, 0.0142], ["C", 0.6711, 0.1693, 0.0121], ["C", 0.836, 0.5014, 0.0128], ["C", 0.9999, 0.8327, 0.0151], ["C", 0.9997, 0.3307, 0.0133], ["Si", 0.1668, 0.6662, 0.0536], ["Si", 0.3326, 0.9988, 0.0536], ["Si", 0.1673, 0.1676, 0.053], ["Si", 0.3325, 0.5005, 0.0537], ["Si", 0.5004, 0.8341, 0.0537], ["Si", 0.4993, 0.332, 0.0536], ["Si", 0.6666, 0.6665, 0.0543], ["Si", 0.8339, 0.9996, 0.0542], ["Si", 0.6678, 0.1672, 0.0534], ["Si", 0.834, 0.5002, 0.0538], ["Si", 0.9998, 0.8332, 0.0546], ["Si", 1.0, 0.3327, 0.0537], ["C", 0.1667, 0.5, 0.0672], ["C", 0.3333, 0.8333, 0.0672], ["C", 0.1667, 1.0, 0.0672], ["C", 0.3333, 0.3333, 0.0672], ["C", 0.5, 0.6667, 0.0672], ["C", 0.5, 0.1667, 0.0672], ["C", 0.6667, 0.5, 0.0672], ["C", 0.8333, 0.8333, 0.0672], ["C", 0.6667, 1.0, 0.0672], ["C", 0.8333, 0.3333, 0.0672], ["C", 0.0, 0.6667, 0.0672], ["C", 0.0, 0.1667, 0.0672], ["Si", 0.1667, 0.5, 0.1077], ["Si", 0.3333, 0.8333, 0.1077], ["Si", 0.1667, 1.0, 0.1077], ["Si", 0.3333, 0.3333, 0.1077], ["Si", 0.5, 0.6667, 0.1077], ["Si", 0.5, 0.1667, 0.1077], ["Si", 0.6667, 0.5, 0.1077], ["Si", 0.8333, 0.8333, 0.1077], ["Si", 0.6667, 1.0, 0.1077], ["Si", 0.8333, 0.3333, 0.1077], ["Si", 0.0, 0.6667, 0.1077], ["Si", 0.0, 0.1667, 0.1077], ["C", 0.1667, 0.6667, 0.1212], ["C", 0.3333, 0.0, 0.1212], ["C", 0.1667, 0.1667, 0.1212], ["C", 0.3333, 0.5, 0.1212], ["C", 0.5, 0.8333, 0.1212], ["C", 0.5, 0.3333, 0.1212], ["C", 0.6667, 0.6667, 0.1212], ["C", 0.8333, 0.0, 0.1212], ["C", 0.6667, 0.1667, 0.1212], ["C", 0.8333, 0.5, 0.1212], ["C", 0.0, 0.8333, 0.1212], ["C", 0.0, 0.3333, 0.1212], ["Si", 0.1667, 0.6667, 0.1616], ["Si", 0.3333, 0.0, 0.1616], ["Si", 0.1667, 0.1667, 0.1616], ["Si", 0.3333, 0.5, 0.1616], ["Si", 0.5, 0.8333, 0.1616], ["Si", 0.5, 0.3333, 0.1616], ["Si", 0.6667, 0.6667, 0.1616], ["Si", 0.8333, 0.0, 0.1616], ["Si", 0.6667, 0.1667, 0.1616], ["Si", 0.8333, 0.5, 0.1616], ["Si", 0.0, 0.8333, 0.1616], ["Si", 0.0, 0.3333, 0.1616], ["C", 1.0, 0.5, 0.175], ["C", 0.1667, 0.8333, 0.175], ["C", 0.0, 0.0, 0.175], ["C", 0.1667, 0.3333, 0.175], ["C", 0.3333, 0.6667, 0.175], ["C", 0.3333, 0.1667, 0.175], ["C", 0.5, 0.5, 0.175], ["C", 0.6667, 0.8333, 0.175], ["C", 0.5, 1.0, 0.175], ["C", 0.6667, 0.3333, 0.175], ["C", 0.8333, 0.6667, 0.175], ["C", 0.8333, 0.1667, 0.175], ["Si", 1.0, 0.5, 0.2155], ["Si", 0.1667, 0.8333, 0.2155], ["Si", 0.0, 0.0, 0.2155], ["Si", 0.1667, 0.3333, 0.2155], ["Si", 0.3333, 0.6667, 0.2155], ["Si", 0.3333, 0.1667, 0.2155], ["Si", 0.5, 0.5, 0.2155], ["Si", 0.6667, 0.8333, 0.2155], ["Si", 0.5, 1.0, 0.2155], ["Si", 0.6667, 0.3333, 0.2155], ["Si", 0.8333, 0.6667, 0.2155], ["Si", 0.8333, 0.1667, 0.2155], ["C", 0.1667, 0.6667, 0.229], ["C", 0.3333, 0.0, 0.229], ["C", 0.1667, 0.1667, 0.229], ["C", 0.3333, 0.5, 0.229], ["C", 0.5, 0.8333, 0.229], ["C", 0.5, 0.3333, 0.229], ["C", 0.6667, 0.6667, 0.229], ["C", 0.8333, 0.0, 0.229], ["C", 0.6667, 0.1667, 0.229], ["C", 0.8333, 0.5, 0.229], ["C", 0.0, 0.8333, 0.229], ["C", 0.0, 0.3333, 0.229], ["H", 0.1667, 0.6667, 0.2519], ["H", 0.3333, 0.0, 0.2519], ["H", 0.1667, 0.1667, 0.2519], ["H", 0.3333, 0.5, 0.2519], ["H", 0.5, 0.8333, 0.2519], ["H", 0.5, 0.3333, 0.2519], ["H", 0.6667, 0.6667, 0.2519], ["H", 0.8333, 0.0, 0.2519], ["H", 0.6667, 0.1667, 0.2519], ["H", 0.8333, 0.5, 0.2519], ["H", 0.0, 0.8333, 0.2519], ["H", 0.0, 0.3333, 0.2519], ["O", 0.2079, 0.8297, 0.6182], ["Si", 0.6346, 0.9304, 0.7118], ["O", 0.9693, 0.8087, 0.9169], ["O", 0.0503, 0.204, 0.8154], ["O", 0.1322, 0.434, 0.6536], ["O", 0.4247, 0.7946, 0.8821], ["O", 0.8291, 0.6747, 0.8618], ["O", 0.8899, 0.1973, 0.624], ["O", 0.5154, 0.367, 0.6679], ["O", 0.8056, 0.3932, 0.9165], ["O", 0.6284, 0.933, 0.6766], ["O", 0.6413, 0.3624, 0.8669], ["O", 0.5121, 0.3507, 0.7827], ["Si", 0.4179, 0.0733, 0.943], ["O", 0.066, 0.0356, 0.8548], ["Si", 0.73, 0.5179, 0.8485], ["O", 0.0079, 0.1479, 0.7606], ["O", 0.5285, 0.0055, 0.6235], ["Si", 0.4751, 0.4696, 0.6875], ["O", 0.3797, 0.8051, 0.6589], ["O", 0.1768, 0.5568, 0.9196], ["Si", 0.0916, 0.4344, 0.9431], ["O", 0.6437, 0.5033, 0.9202], ["O", 0.6507, 0.3254, 0.6239], ["Si", 0.0044, 0.2658, 0.652], ["Si", 0.4144, 0.8248, 0.7624], ["Si", 0.651, 0.3511, 0.6585], ["O", 0.2788, 0.3794, 0.7724], ["O", 0.8706, 0.6713, 0.6219], ["O", 0.6277, 0.1344, 0.8333], ["O", 0.7252, 0.8545, 0.7215], ["Si", 0.9565, 0.2057, 0.7866], ["Si", 0.3925, 0.1792, 0.7858], ["O", 0.1584, 0.8945, 0.7185], ["Hf", 0.1814, 0.2804, 0.7346], ["O", 0.7895, 0.5963, 0.7865], ["O", 0.0878, 0.1747, 0.6575], ["Si", 0.9127, 0.6732, 0.7607], ["O", 0.5098, 0.1242, 0.7867], ["Si", 0.9326, 0.5885, 0.6419], ["O", 0.337, 0.1372, 0.9637], ["Si", 0.3726, 0.5424, 0.7821], ["O", 0.8537, 0.1403, 0.9654], ["Si", 0.4164, 0.4804, 0.8413], ["O", 0.331, 0.6528, 0.7682], ["O", 0.9032, 0.2413, 0.6794], ["O", 0.3458, 0.6945, 0.9645], ["Si", 0.5406, 0.7404, 0.8824], ["O", 0.5486, 0.6082, 0.7771], ["Si", 0.9859, 0.434, 0.746], ["O", 0.8122, 0.6668, 0.7347], ["Si", 0.8321, 0.2739, 0.9023], ["O", 0.4574, 0.5204, 0.6204], ["O", 0.0038, 0.9725, 0.9654], ["Si", 0.2961, 0.4802, 0.638], ["O", 0.0017, 0.4813, 0.9646], ["O", 0.8431, 0.2808, 0.8685], ["O", 0.7815, 0.1159, 0.7942], ["O", 0.4868, 0.857, 0.7309], ["Hf", 0.347, 0.7548, 0.923], ["O", 0.0007, 0.59, 0.7544], ["O", 0.3662, 0.5511, 0.8173], ["O", 0.0135, 0.9843, 0.6195], ["Si", 0.082, 0.9569, 0.6967], ["Si", 0.6547, 0.367, 0.9306], ["O", 0.2016, 0.3396, 0.616], ["Si", 0.1896, 0.9278, 0.752], ["O", 0.0846, 0.6723, 0.6599], ["O", 0.9149, 0.8306, 0.69], ["O", 0.8459, 0.3676, 0.7242], ["O", 0.4774, 0.5782, 0.8693], ["O", 0.9796, 0.2913, 0.9211], ["Si", 0.5468, 0.8961, 0.6461], ["O", 0.2821, 0.105, 0.7586], ["O", 0.4934, 0.5041, 0.9671], ["Si", 0.7834, 0.2401, 0.7004], ["O", 0.8046, 0.4417, 0.8288], ["Si", 0.7237, 0.2905, 0.8477], ["O", 0.8085, 0.4947, 0.6646], ["O", 0.7155, 0.0983, 0.7206], ["O", 0.5222, 0.2079, 0.9223], ["O", 0.2918, 0.3178, 0.8485], ["Si", 0.1462, 0.0801, 0.6413], ["Hf", 0.6353, 0.6523, 0.9435], ["O", 0.6287, 0.8344, 0.6249], ["O", 0.2956, 0.1499, 0.622], ["O", 0.0998, 0.0999, 0.7111], ["Si", 0.2313, 0.7315, 0.6415], ["O", 0.9117, 0.0131, 0.9145], ["Si", 0.7701, 0.7408, 0.7092], ["O", 0.2922, 0.8699, 0.7638], ["O", 0.3796, 0.5181, 0.6685], ["O", 0.2774, 0.1381, 0.8124], ["O", 0.1662, 0.9875, 0.6662], ["O", 0.5897, 0.5106, 0.8277], ["Si", 0.9947, 0.8283, 0.9506], ["O", 0.6308, 0.6149, 0.6933], ["O", 0.164, 0.362, 0.9633], ["O", 0.1099, 0.4192, 0.7291], ["Si", 0.1647, 0.1686, 0.8317], ["O", 0.3812, 0.3867, 0.7151], ["O", 0.3246, 0.9301, 0.9241], ["Si", 0.8621, 0.1052, 0.9323], ["O", 0.5262, 0.9006, 0.7897], ["O", 0.0344, 0.8394, 0.769], ["Hf", 0.913, 0.8833, 0.8804], ["O", 0.5054, 0.0213, 0.9648], ["O", 0.525, 0.7099, 0.9178], ["Si", 0.6149, 0.0693, 0.8001], ["O", 0.6799, 0.8319, 0.9663], ["O", 0.9753, 0.499, 0.6191], ["O", 0.9714, 0.3618, 0.7778], ["O", 0.7094, 0.8416, 0.8749], ["O", 0.2852, 0.6287, 0.6201], ["O", 0.6561, 0.2324, 0.6796], ["O", 0.6727, 0.3575, 0.965], ["Si", 0.6175, 0.5174, 0.7897], ["O", 0.731, 0.1108, 0.9149], ["O", 0.8405, 0.6898, 0.9655], ["O", 0.1245, 0.811, 0.9655]]}, "definitions": "The barrier for holes is the channel's valence edge less the insulator's, and that for electrons is the insulator's conduction edge less the channel's. By our own rule, the glass's valence edge passes over one filled level for every 20 anions, which in oxides usually puts it 0.2 to 0.7 eV under the highest, and with nitrogen can put it further. Its conduction edge passes over up to as many empty levels that are spread over fewer than ten atoms.", "run_times": ["r²SCAN and HSE06 on the channel's crystal (8 atoms): 8 s on 16 vCPUs (Intel Xeon).", "melt, quench and vibrations of the glass with PET-MAD, 6 runs (114 atoms): 2,569 to 2,647 s each on 4 vCPUs (AMD EPYC).", "r²SCAN relaxation of the glass in the DFT code, 6 runs (114 atoms): 123 to 323 s each on 16 vCPUs (AMD EPYC, Intel Xeon).", "levels of the glass in the DFT code, once with HSE06 and twice with dielectric-dependent PBE0, 6 runs (114 atoms): 223 to 369 s each on 16 vCPUs (AMD EPYC, Intel Xeon).", "melt and quench of the insulator on the channel with PET-MAD, 10 runs (288 atoms): 881 to 2,048 s each on 16 vCPUs (AMD EPYC, Intel Xeon).", "r²SCAN relaxation of the stack in the DFT code, 10 runs (384 atoms): 214 to 573 s each on 16 vCPUs (AMD EPYC, Intel Xeon)."]}